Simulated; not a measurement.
{"formula": "V4Ni2Rh3", "space_group": "C2/m", "property": "relaxed structure and formation energy", "method": {"name": "r²SCAN", "program": "dft", "known_error": "On magnetic metals in our tests, it missed measured formation enthalpies by 0.08 eV per atom and volumes by 2% on average. Its competing phases and elements may have used any of our builds. Put on one zero, their energies agreed within 0.13 meV per atom in nine of ten, but about one magnetic run in fifty ended in another state."}, "notes": ["A learned potential took the relaxation's first steps, and DFT finished it. No distortion of lower symmetry was looked for, except any that an order of spins or orbitals brings, so the crystal may be unstable against one.", "The hull is built from a list of measured and predicted phases of these elements, in the same method. Most of those were relaxed by a learned potential and then loosely by DFT, which in a few left the potential's cell as it was.", "In our tests the cohesive energies of 22 transition metals missed by 0.4 eV per atom on average, and a compound carries its elements' errors in proportion.", "The states at the Fermi level are averaged over about 0.1 eV.", "A label such as V1 counts that element's sites, in the structure's order.", "The formation energy is relative to bcc V, ferromagnetic fcc Ni and fcc Rh.", "Our list of phases has no other structure of this formula, so none was compared.", "r²SCAN can give a metal moments that are too large, or that the real one lacks, and can choose the wrong order."], "values": {"formation_energy_eV_per_atom": -0.294, "energy_above_hull_meV_per_atom": 78, "cohesive_energy_eV_per_atom": 5.22, "band_gap_eV": 0.0, "states_at_fermi_level_per_eV_per_atom": 0.91, "unenhanced_sommerfeld_coefficient_mJ_per_K2_per_mol_of_atoms": 2.14, "density_g_per_cm3": 9.07, "volume_Å3_per_atom": 12.81, "magnetic_order": "antiferromagnetic", "kind_of_order_is_decided_in_this_method": true, "net_moment_μB_per_formula_unit": 0.0, "dimensions_of_bonding": 3, "is_polar": false, "nearest_neighbours_Å": {"V–Rh": 2.51, "V–Ni": 2.56}, "neighbours": {"V1": "6 Rh at 2.52 to 2.67 Å, 3 Ni (2 at 2.58 and 1 at 2.77 Å) and 3 V (1 at 2.62 and 2 at 2.68 Å) [cuboctahedron]", "V2": "4 Rh (1 at 2.51 and 3 at 2.64 Å), 4 Ni (1 at 2.56 and 3 at 2.63 Å) and 4 V (2 at 2.63 and 2 at 2.68 Å) [cuboctahedron]", "Ni": "7 V at 2.56 to 2.77 Å and 5 Rh (4 at 2.61 and 1 at 2.68 Å) [cuboctahedron]", "Rh1": "8 V (2 at 2.57 and 6 at 2.64 Å) and 4 Ni at 2.61 Å [cuboctahedron]", "Rh2": "6 V at 2.51 to 2.67 Å, 3 Ni (2 at 2.61 and 1 at 2.68 Å) and 3 Rh at 2.69 Å [cuboctahedron]"}, "shortest_distances_of_other_pairs_Å": {"Ni–Ni": 3.63}, "lowest_mixture_of_other_formulas": [{"formula": "VRh", "space_group": "Cmmm", "share_of_atoms": 0.63, "formation_energy_eV_per_atom": -0.442, "structure_is_from": "the Materials Project"}, {"formula": "VNi3", "space_group": "I4/mmm", "share_of_atoms": 0.296, "formation_energy_eV_per_atom": -0.223, "structure_is_from": "the Materials Project"}, {"formula": "V3Rh", "space_group": "Pm-3n", "share_of_atoms": 0.074, "formation_energy_eV_per_atom": -0.365, "structure_is_from": "the Materials Project"}], "energy_above_that_mixture_meV_per_atom": 78}, "structure": {"cell": {"a": 8.355, "b": 3.744, "c": 7.758, "beta": 108.2}, "sites": [["V", "4i", 0.013, 0, 0.3359], ["V", "4i", 0.3328, 0, 0.1114], ["Ni", "4i", 0.3362, 0, 0.782], ["Rh", "2a", 0, 0, 0], ["Rh", "4i", 0.3309, 0, 0.4345]], "relaxed_in": "r²SCAN", "before_relaxation": {"source": "a calculated one from the Alexandria database", "space_group": "C2/m", "cell": {"a": 8.449, "b": 3.733, "c": 7.864, "beta": 108.23}, "sites": [["V", "4i", 0.0115, 0, 0.3331], ["V", "4i", 0.33, 0, 0.1084], ["Ni", "4i", 0.3367, 0, 0.7815], ["Rh", "2a", 0, 0, 0], ["Rh", "4i", 0.3331, 0, 0.4346]]}}, "run_times": {"relaxation_and_ground_state": ["The learned potential PET-OMat, first guess at the structure, which DFT may not use (9 atoms): 10 s on 4 vCPUs (AMD EPYC).", "r²SCAN single point, 4 runs (9 atoms): from 11 s (72 k-points, spin-polarised) to 44 s (288 k-points, spin-polarised, light settings) on 4 vCPUs (Intel Xeon), summing to 1.8 min.", "r²SCAN single point, 13 runs (spin-polarised): from 8 s (9 atoms, 300 k-points, light settings) to 46 s (18 atoms, 144 k-points, light settings) on 16 vCPUs, summing to 4.7 min.", "r²SCAN relaxation, 3 runs (spin-polarised): from 20 s to 28 s (both of those: 9 atoms, 320 k-points, 7 steps) on 16 vCPUs (AMD EPYC), summing to 69 s.", "r²SCAN single point (9 atoms, 288 k-points, spin-polarised, light settings): 6.7 min on 4 vCPUs (Intel Xeon).", "r²SCAN single point, 3 runs (18 atoms, spin-polarised, light settings): from 2.0 min to 3.3 min (both of those: 144 k-points) on 16 vCPUs, summing to 7.2 min.", "r²SCAN single point with band energies (18 atoms, 384 k-points, bands at 288 k-points, spin-polarised): 56 s on 16 vCPUs (AMD EPYC).", "Together these used 4.3 vCPU-hours."]}}